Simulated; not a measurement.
{"material": "amorphous Lu₀.₇Hf₀.₃O₁.₆₅ on Si", "family": "amorphous insulators on silicon, germanium and other cubic channels", "design": {"channel": "Si", "host": "Lu", "guest": "Hf", "share": 0.3, "nitrogen": 0}, "what": "one periodic stack of amorphous Lu₀.₇Hf₀.₃O₁.₆₅ and Si(001), with two interfaces", "formula": "Hf12Lu28O82Si88", "method": "A stack is periodic, with two abrupt interfaces on Si(001), and has no native oxide, interlayer, hydrogen or fixed charge. The insulator has just enough extra anions to take the electrons of the faces' cut bonds. The insulator was melted and quenched between the faces by the learned potential PET-MAD, with every mass set to 25 u, under restraints that keep the channel whole, its back bonds free of anions, the anions apart and the film unpolarised. Then r²SCAN relaxed it for up to about eight steps at one k-point, with the channel's inner planes held, and lined up the two sides by the potentials at their atoms. The insulator's edges are medians over 6 cells of the glass alone, which PET-MAD quenched and r²SCAN relaxed. They are from PBE0 with 1/ε∞ of exact exchange, in one snapshot of PET-MAD's zero-point and 300 K vibrations. The channel's edges are HSE06's at r²SCAN's lattice, with the valence edge raised as spin–orbit coupling raises r²SCAN's. The code is our DFT code, but for the channel's lattice and spin–orbit shift and the glass's ε∞, which are VASP's.", "check_against_measurements": {"summary": "This method failed its check, against internal photoemission from one group on 12 channels and photoemission from seven groups on silicon. Between channels, a change in the insulator's conduction edge over the channel's valence edge was 0.68 eV off (root mean square), where 0.5 was allowed and predicting no change gives 0.70. A change of insulator was 0.69 eV off for electrons, against 0.64, and 0.87 for holes, against 0.92. Without silica, both were about twice as far off as predicting no change. Against internal photoemission, the conduction edges of insulators other than silica lay 0.5 eV too low on silicon, on average, and 0.5 eV too high on germanium. Barriers for holes were 0.7 eV too high on average, and Al₂O₃'s and HfO₂'s on silicon 0.9 to 2.3 eV too high. Nine of the alloy channels weren't compared, SiGe among them. The channel's gap, which the barrier for electrons subtracts, is unchecked, as are the density, the permittivity and the bonds.", "properties": {}}, "caveats": ["The potential feels no long-range field, and it sets where the ions near the interface end up, and so the interface's dipole. Melting eight pairs again in r²SCAN moved their mean barriers by up to 0.7 eV, and the standard errors leave that out.", "A stack has a gap if r²SCAN gives it over 0.3 eV at its one k-point. The others are averaged in, and the mean is unsound if they are the majority.", "By our own rule, a cell is partly crystallised if its cations' strongest Bragg peak is over half a perfect crystal's. Glassy ones have 0.15 to 0.4 of it, and some lie between.", "The hybrid's gaps of these glasses can miss those of real films by about 2 eV either way. Silica's is 9.9 eV against a measured 8.9 (Afanas'ev and Stesmans, 2000)."], "against_photoemission": "This very pair wasn't compared. In the check's Lu₂O₃ on Si, the insulator's conduction edge over the channel's valence edge is 0.32 eV below one group's measured value, and the barrier for holes is 0.57 eV above what follows from that group's gap of the insulator. This design may miss by another amount.", "this_stack": {"electron_barrier_ev": 1.903, "hole_barrier_ev": 2.776, "r2scan_gap_at_one_k_point_ev": 1.205}, "mean_of_all_stacks": {"electron_barrier_ev": 1.542, "hole_barrier_ev": 3.132, "percent_with_a_gap": 100.0}, "partly_crystallised": false, "strongest_bragg_peak_of_the_cations": 0.307, "mean_atom_of_the_channel_faces": {"bonds_to_insulator_anions": 2.0, "bonds_to_insulator_cations": 0.0, "bonds_along_the_face": 0.0, "share_with_under_four_bonds": 0.0}, "largest_force_left_ev_angstrom": 0.049, "quench_ps": 14.1, "structure_from_learned_potential": {"lattice_angstrom": [[10.88, 0.0, 0.0], [0.0, 10.88, 0.0], [0.0, 0.0, 29.674]], "sites_fractional": [["Si", 0.968, 0.97, 0.4534], ["Si", 0.2776, 0.2744, 0.4601], ["Si", 0.9706, 0.4684, 0.4628], ["Si", 0.2467, 0.7774, 0.4498], ["Si", 0.4765, 0.9687, 0.4565], ["Si", 0.7514, 0.2734, 0.463], ["Si", 0.4594, 0.5047, 0.4612], ["Si", 0.7662, 0.7515, 0.46], ["Si", 0.1213, 0.3696, 0.4167], ["Si", 0.3813, 0.1285, 0.4136], ["Si", 0.1127, 0.8832, 0.4048], ["Si", 0.3597, 0.6296, 0.4095], ["Si", 0.6171, 0.3908, 0.4176], ["Si", 0.8562, 0.124, 0.4159], ["Si", 0.6227, 0.8618, 0.414], ["Si", 0.874, 0.6146, 0.4134], ["Si", 0.9951, 0.2439, 0.3696], ["Si", 0.2529, 0.0073, 0.3658], ["Si", 0.9947, 0.7421, 0.3654], ["Si", 0.2398, 0.4952, 0.3669], ["Si", 0.5049, 0.2549, 0.3684], ["Si", 0.7421, 0.9958, 0.3677], ["Si", 0.4978, 0.7453, 0.366], ["Si", 0.7458, 0.4985, 0.3672], ["Si", 0.125, 0.125, 0.3208], ["Si", 0.375, 0.375, 0.3208], ["Si", 0.125, 0.625, 0.3208], ["Si", 0.375, 0.875, 0.3208], ["Si", 0.625, 0.125, 0.3208], ["Si", 0.875, 0.375, 0.3208], ["Si", 0.625, 0.625, 0.3208], ["Si", 0.875, 0.875, 0.3208], ["Si", 0.0, 0.0, 0.275], ["Si", 0.25, 0.25, 0.275], ["Si", 0.0, 0.5, 0.275], ["Si", 0.25, 0.75, 0.275], ["Si", 0.5, 0.0, 0.275], ["Si", 0.75, 0.25, 0.275], ["Si", 0.5, 0.5, 0.275], ["Si", 0.75, 0.75, 0.275], ["Si", 0.125, 0.375, 0.2291], ["Si", 0.375, 0.125, 0.2291], ["Si", 0.125, 0.875, 0.2291], ["Si", 0.375, 0.625, 0.2291], ["Si", 0.625, 0.375, 0.2291], ["Si", 0.875, 0.125, 0.2291], ["Si", 0.625, 0.875, 0.2291], ["Si", 0.875, 0.625, 0.2291], ["Si", 0.0, 0.25, 0.1833], ["Si", 0.25, 0.0, 0.1833], ["Si", 0.0, 0.75, 0.1833], ["Si", 0.25, 0.5, 0.1833], ["Si", 0.5, 0.25, 0.1833], ["Si", 0.75, 0.0, 0.1833], ["Si", 0.5, 0.75, 0.1833], ["Si", 0.75, 0.5, 0.1833], ["Si", 0.125, 0.125, 0.1375], ["Si", 0.375, 0.375, 0.1375], ["Si", 0.125, 0.625, 0.1375], ["Si", 0.375, 0.875, 0.1375], ["Si", 0.625, 0.125, 0.1375], ["Si", 0.875, 0.375, 0.1375], ["Si", 0.625, 0.625, 0.1375], ["Si", 0.875, 0.875, 0.1375], ["Si", 0.9971, 0.9999, 0.0906], ["Si", 0.2506, 0.2498, 0.0918], ["Si", 0.9981, 0.4971, 0.0904], ["Si", 0.2518, 0.7513, 0.0914], ["Si", 0.4971, 0.9982, 0.0915], ["Si", 0.7573, 0.2471, 0.0915], ["Si", 0.5031, 0.4957, 0.0923], ["Si", 0.7493, 0.7524, 0.0901], ["Si", 0.1193, 0.363, 0.0448], ["Si", 0.3746, 0.1249, 0.0461], ["Si", 0.1279, 0.8798, 0.0456], ["Si", 0.3767, 0.6195, 0.0473], ["Si", 0.6319, 0.371, 0.0475], ["Si", 0.8756, 0.1234, 0.0418], ["Si", 0.6186, 0.8754, 0.0436], ["Si", 0.8734, 0.6246, 0.0441], ["Si", 0.0241, 0.2193, 0.9931], ["Si", 0.2374, 0.0181, 0.9984], ["Si", 0.0226, 0.7339, 0.0024], ["Si", 0.2296, 0.5109, 0.0055], ["Si", 0.5136, 0.24, 0.0029], ["Si", 0.7152, 0.0288, 0.9993], ["Si", 0.5189, 0.7194, 0.0003], ["Si", 0.7315, 0.5117, 0.9994], ["O", 0.3455, 0.8868, 0.467], ["Lu", 0.6135, 0.5958, 0.558], ["O", 0.2542, 0.4815, 0.9529], ["O", 0.4939, 0.6979, 0.8538], ["O", 0.0396, 0.4227, 0.6277], ["O", 0.4366, 0.1796, 0.8884], ["O", 0.2407, 0.1694, 0.7916], ["O", 0.0002, 0.5228, 0.5134], ["O", 0.2421, 0.5339, 0.5879], ["O", 0.6849, 0.2331, 0.5089], ["O", 0.6663, 0.2742, 0.6367], ["O", 0.2876, 0.6925, 0.7944], ["O", 0.656, 0.7936, 0.5995], ["Lu", 0.1413, 0.6174, 0.9167], ["O", 0.7153, 0.2759, 0.7635], ["Lu", 0.0165, 0.9917, 0.7141], ["O", 0.257, 0.454, 0.7797], ["O", 0.5321, 0.9967, 0.5049], ["Lu", 0.2287, 0.0252, 0.5215], ["O", 0.4924, 0.4093, 0.5832], ["O", 0.611, 0.1335, 0.9798], ["Lu", 0.869, 0.865, 0.907], ["O", 0.7416, 0.4894, 0.8552], ["O", 0.4764, 0.7443, 0.9478], ["Lu", 0.8612, 0.3679, 0.8986], ["Lu", 0.4696, 0.1801, 0.6582], ["Lu", 0.0015, 0.7176, 0.535], ["O", 0.4458, 0.3238, 0.9673], ["O", 0.1328, 0.1173, 0.9803], ["O", 0.9676, 0.8213, 0.8407], ["O", 0.1747, 0.0457, 0.6752], ["Hf", 0.8386, 0.9212, 0.7989], ["Hf", 0.7826, 0.1297, 0.6466], ["O", 0.5124, 0.5443, 0.6749], ["Hf", 0.8588, 0.6732, 0.7278], ["O", 0.762, 0.4687, 0.9485], ["O", 0.9754, 0.3182, 0.8151], ["Lu", 0.5468, 0.8255, 0.7982], ["O", 0.1602, 0.8482, 0.7424], ["Hf", 0.6167, 0.2783, 0.5716], ["O", 0.765, 0.7166, 0.8923], ["Lu", 0.0853, 0.1505, 0.8325], ["O", 0.4901, 0.7891, 0.7319], ["Hf", 0.3797, 0.4824, 0.6314], ["O", 0.7444, 0.7123, 0.6778], ["O", 0.8968, 0.8564, 0.5622], ["Lu", 0.0974, 0.241, 0.6526], ["Lu", 0.9134, 0.3195, 0.7452], ["O", 0.2083, 0.0097, 0.8591], ["Lu", 0.6342, 0.0841, 0.8986], ["O", 0.9222, 0.2215, 0.5991], ["Lu", 0.9363, 0.045, 0.5651], ["O", 0.1312, 0.0492, 0.5817], ["O", 0.4073, 0.8983, 0.6518], ["Lu", 0.1717, 0.6344, 0.7401], ["O", 0.3089, 0.3104, 0.6563], ["O", 0.9188, 0.1723, 0.6927], ["O", 0.0032, 0.5218, 0.8785], ["O", 0.1279, 0.6243, 0.9943], ["Hf", 0.8297, 0.7934, 0.6206], ["O", 0.7554, 0.9769, 0.9502], ["O", 0.1421, 0.7519, 0.5928], ["O", 0.1747, 0.298, 0.8673], ["Lu", 0.6186, 0.4489, 0.7231], ["Lu", 0.3436, 0.3483, 0.9069], ["O", 0.233, 0.7669, 0.8855], ["Hf", 0.1022, 0.5931, 0.6325], ["O", 0.2361, 0.2084, 0.5055], ["O", 0.7585, 0.7329, 0.7884], ["O", 0.7296, 0.4394, 0.566], ["O", 0.1807, 0.7339, 0.497], ["O", 0.372, 0.3863, 0.473], ["Lu", 0.9171, 0.4125, 0.5718], ["O", 0.9666, 0.273, 0.9478], ["O", 0.4132, 0.0994, 0.7225], ["Lu", 0.5452, 0.9636, 0.5735], ["O", 0.0006, 0.7671, 0.9496], ["Lu", 0.6161, 0.3471, 0.8301], ["O", 0.5303, 0.4904, 0.7843], ["O", 0.8955, 0.9583, 0.6444], ["O", 0.31, 0.9499, 0.9577], ["O", 0.7204, 0.2452, 0.8792], ["Lu", 0.1772, 0.8454, 0.8185], ["Hf", 0.3793, 0.8527, 0.9073], ["Lu", 0.5383, 0.7405, 0.6639], ["O", 0.6653, 0.9819, 0.7784], ["O", 0.4952, 0.9532, 0.8709], ["O", 0.3419, 0.897, 0.5616], ["O", 0.0344, 0.0149, 0.4999], ["Hf", 0.1162, 0.4409, 0.8277], ["O", 0.7277, 0.0655, 0.5851], ["Hf", 0.3692, 0.0896, 0.8345], ["O", 0.4714, 0.5896, 0.5068], ["Lu", 0.3152, 0.6904, 0.5529], ["O", 0.0174, 0.5831, 0.785], ["O", 0.2519, 0.5224, 0.8665], ["Lu", 0.2274, 0.9191, 0.6214], ["Lu", 0.3422, 0.9217, 0.7231], ["O", 0.4866, 0.1446, 0.5875], ["O", 0.9717, 0.049, 0.7841], ["O", 0.624, 0.6158, 0.9856], ["Lu", 0.6192, 0.5926, 0.9025], ["O", 0.2481, 0.5809, 0.6755], ["O", 0.7297, 0.6882, 0.507], ["Lu", 0.2978, 0.288, 0.7381], ["O", 0.8847, 0.8487, 0.4702], ["O", 0.4561, 0.6546, 0.6005], ["Hf", 0.5947, 0.1375, 0.7485], ["O", 0.7797, 0.9849, 0.8602], ["O", 0.4869, 0.4511, 0.8733], ["Hf", 0.3929, 0.5617, 0.8224], ["O", 0.6412, 0.0742, 0.6846], ["O", 0.8732, 0.3579, 0.4784], ["O", 0.014, 0.6623, 0.6893], ["O", 0.5028, 0.1932, 0.8038], ["O", 0.1054, 0.3101, 0.7196], ["O", 0.3741, 0.9305, 0.7965], ["O", 0.506, 0.2984, 0.7148], ["Lu", 0.8684, 0.632, 0.8375], ["O", 0.816, 0.4897, 0.7293], ["O", 0.924, 0.6326, 0.5967], ["O", 0.8962, 0.8556, 0.7365]]}, "structure_after_r2scan": {"lattice_angstrom": [[10.88, 0.0, 0.0], [0.0, 10.88, 0.0], [0.0, 0.0, 29.674]], "sites_fractional": [["Si", 0.9842, 0.9689, 0.4536], ["Si", 0.2792, 0.278, 0.4594], ["Si", 0.9754, 0.4701, 0.4597], ["Si", 0.2509, 0.7727, 0.4486], ["Si", 0.4758, 0.9742, 0.4545], ["Si", 0.7598, 0.2716, 0.4623], ["Si", 0.4658, 0.5044, 0.4603], ["Si", 0.7776, 0.7562, 0.4597], ["Si", 0.1255, 0.3718, 0.4151], ["Si", 0.38, 0.1306, 0.4119], ["Si", 0.1176, 0.8789, 0.4033], ["Si", 0.3663, 0.6281, 0.4087], ["Si", 0.6222, 0.3889, 0.4178], ["Si", 0.8656, 0.1227, 0.4168], ["Si", 0.6289, 0.8666, 0.4156], ["Si", 0.8759, 0.6165, 0.4123], ["Si", 0.9979, 0.2452, 0.369], ["Si", 0.2538, 0.0072, 0.3649], ["Si", 0.9952, 0.7424, 0.3643], ["Si", 0.2434, 0.4968, 0.366], ["Si", 0.5065, 0.2567, 0.3679], ["Si", 0.7468, 0.9983, 0.368], ["Si", 0.5021, 0.7493, 0.3665], ["Si", 0.7467, 0.4989, 0.3667], ["Si", 0.125, 0.125, 0.3208], ["Si", 0.375, 0.375, 0.3208], ["Si", 0.125, 0.625, 0.3208], ["Si", 0.375, 0.875, 0.3208], ["Si", 0.625, 0.125, 0.3208], ["Si", 0.875, 0.375, 0.3208], ["Si", 0.625, 0.625, 0.3208], ["Si", 0.875, 0.875, 0.3208], ["Si", 0.0, 0.0, 0.275], ["Si", 0.25, 0.25, 0.275], ["Si", 0.0, 0.5, 0.275], ["Si", 0.25, 0.75, 0.275], ["Si", 0.5, 0.0, 0.275], ["Si", 0.75, 0.25, 0.275], ["Si", 0.5, 0.5, 0.275], ["Si", 0.75, 0.75, 0.275], ["Si", 0.125, 0.375, 0.2291], ["Si", 0.375, 0.125, 0.2291], ["Si", 0.125, 0.875, 0.2291], ["Si", 0.375, 0.625, 0.2291], ["Si", 0.625, 0.375, 0.2291], ["Si", 0.875, 0.125, 0.2291], ["Si", 0.625, 0.875, 0.2291], ["Si", 0.875, 0.625, 0.2291], ["Si", 0.0, 0.25, 0.1833], ["Si", 0.25, 0.0, 0.1833], ["Si", 0.0, 0.75, 0.1833], ["Si", 0.25, 0.5, 0.1833], ["Si", 0.5, 0.25, 0.1833], ["Si", 0.75, 0.0, 0.1833], ["Si", 0.5, 0.75, 0.1833], ["Si", 0.75, 0.5, 0.1833], ["Si", 0.125, 0.125, 0.1375], ["Si", 0.375, 0.375, 0.1375], ["Si", 0.125, 0.625, 0.1375], ["Si", 0.375, 0.875, 0.1375], ["Si", 0.625, 0.125, 0.1375], ["Si", 0.875, 0.375, 0.1375], ["Si", 0.625, 0.625, 0.1375], ["Si", 0.875, 0.875, 0.1375], ["Si", 0.9967, 0.001, 0.0914], ["Si", 0.251, 0.2509, 0.093], ["Si", 0.9978, 0.4992, 0.0905], ["Si", 0.2531, 0.7508, 0.0919], ["Si", 0.4999, 0.9957, 0.0925], ["Si", 0.7544, 0.2507, 0.0914], ["Si", 0.5034, 0.4969, 0.0918], ["Si", 0.7501, 0.7519, 0.0904], ["Si", 0.123, 0.3678, 0.0461], ["Si", 0.3782, 0.1254, 0.0495], ["Si", 0.1289, 0.8804, 0.0475], ["Si", 0.3809, 0.6245, 0.0467], ["Si", 0.6315, 0.375, 0.0454], ["Si", 0.8762, 0.1277, 0.0433], ["Si", 0.6222, 0.8755, 0.0436], ["Si", 0.8742, 0.6277, 0.0432], ["Si", 0.0239, 0.2281, 0.9962], ["Si", 0.2345, 0.027, 0.0038], ["Si", 0.0292, 0.735, 0.0031], ["Si", 0.2355, 0.5129, 0.0063], ["Si", 0.5173, 0.2317, 0.0042], ["Si", 0.7247, 0.0259, 0.0001], ["Si", 0.5185, 0.7284, 0.9981], ["Si", 0.7304, 0.5201, 0.9978], ["O", 0.3491, 0.8845, 0.4637], ["Lu", 0.6241, 0.6062, 0.5571], ["O", 0.2671, 0.4866, 0.9538], ["O", 0.5283, 0.7084, 0.8477], ["O", 0.0533, 0.4139, 0.629], ["O", 0.4895, 0.2139, 0.879], ["O", 0.2601, 0.1623, 0.7895], ["O", 0.0119, 0.5243, 0.5093], ["O", 0.2527, 0.5281, 0.5897], ["O", 0.6954, 0.2286, 0.5086], ["O", 0.6862, 0.2742, 0.6296], ["O", 0.3062, 0.7034, 0.7945], ["O", 0.6522, 0.7912, 0.592], ["Lu", 0.1576, 0.6267, 0.917], ["O", 0.7423, 0.2921, 0.7669], ["Lu", 0.0425, 0.0064, 0.7138], ["O", 0.2854, 0.4616, 0.7821], ["O", 0.499, 0.0169, 0.5057], ["Lu", 0.2677, 0.0295, 0.5179], ["O", 0.5017, 0.4224, 0.583], ["O", 0.6185, 0.1289, 0.9805], ["Lu", 0.8942, 0.8726, 0.9059], ["O", 0.759, 0.4982, 0.8535], ["O", 0.4717, 0.7696, 0.9479], ["Lu", 0.8788, 0.3809, 0.8987], ["Lu", 0.5019, 0.1839, 0.6569], ["Lu", 0.0132, 0.7168, 0.5355], ["O", 0.4387, 0.3001, 0.9674], ["O", 0.129, 0.1224, 0.985], ["O", 0.9926, 0.8272, 0.8383], ["O", 0.206, 0.05, 0.676], ["Hf", 0.863, 0.9312, 0.7985], ["Hf", 0.8171, 0.1482, 0.6456], ["O", 0.5348, 0.5542, 0.6763], ["Hf", 0.8709, 0.697, 0.7204], ["O", 0.77, 0.4789, 0.9475], ["O", 0.0032, 0.3203, 0.817], ["Lu", 0.5716, 0.8346, 0.7933], ["O", 0.1811, 0.8572, 0.7416], ["Hf", 0.6224, 0.2962, 0.5679], ["O", 0.7933, 0.7252, 0.8891], ["Lu", 0.1115, 0.155, 0.8334], ["O", 0.5078, 0.8009, 0.7281], ["Hf", 0.395, 0.4917, 0.6342], ["O", 0.7604, 0.7482, 0.6713], ["O", 0.9198, 0.8667, 0.5633], ["Lu", 0.1399, 0.2577, 0.6596], ["Lu", 0.9389, 0.3434, 0.7474], ["O", 0.2474, 0.0157, 0.8632], ["Lu", 0.6616, 0.091, 0.8997], ["O", 0.9176, 0.2206, 0.5899], ["Lu", 0.9861, 0.0519, 0.5648], ["O", 0.1708, 0.0551, 0.5801], ["O", 0.437, 0.9205, 0.6465], ["Lu", 0.1913, 0.638, 0.7399], ["O", 0.3372, 0.3162, 0.6601], ["O", 0.9456, 0.1967, 0.6936], ["O", 0.0229, 0.5284, 0.8784], ["O", 0.1316, 0.6233, 0.9946], ["Hf", 0.8139, 0.8593, 0.616], ["O", 0.7731, 0.977, 0.9513], ["O", 0.1568, 0.751, 0.5933], ["O", 0.2115, 0.2982, 0.8658], ["Lu", 0.6395, 0.4636, 0.7271], ["Lu", 0.3641, 0.3612, 0.9068], ["O", 0.2473, 0.7765, 0.8849], ["Hf", 0.1101, 0.5903, 0.6317], ["O", 0.2354, 0.2149, 0.5051], ["O", 0.7815, 0.7462, 0.7851], ["O", 0.74, 0.4489, 0.5617], ["O", 0.1905, 0.727, 0.4963], ["O", 0.3772, 0.3873, 0.4726], ["Lu", 0.9297, 0.421, 0.5689], ["O", 0.9742, 0.282, 0.9496], ["O", 0.4454, 0.1087, 0.7206], ["Lu", 0.5384, 0.9617, 0.575], ["O", 0.0174, 0.7729, 0.95], ["Lu", 0.622, 0.3486, 0.8359], ["O", 0.5436, 0.4929, 0.7864], ["O", 0.939, 0.988, 0.6435], ["O", 0.3055, 0.971, 0.9606], ["O", 0.7474, 0.2514, 0.8792], ["Lu", 0.2007, 0.8564, 0.8167], ["Hf", 0.3728, 0.8873, 0.9088], ["Lu", 0.5533, 0.7468, 0.6608], ["O", 0.6872, 0.9979, 0.781], ["O", 0.5067, 0.975, 0.8754], ["O", 0.3539, 0.8846, 0.5606], ["O", 0.0648, 0.008, 0.4982], ["Hf", 0.1418, 0.4469, 0.8281], ["O", 0.7336, 0.0182, 0.6009], ["Hf", 0.3998, 0.1027, 0.8329], ["O", 0.4805, 0.5898, 0.506], ["Lu", 0.322, 0.6816, 0.5523], ["O", 0.0449, 0.5731, 0.7859], ["O", 0.2715, 0.5324, 0.8677], ["Lu", 0.2464, 0.9177, 0.6204], ["Lu", 0.3623, 0.9389, 0.7211], ["O", 0.5055, 0.1517, 0.5853], ["O", 0.9999, 0.0528, 0.7851], ["O", 0.6231, 0.6242, 0.9816], ["Lu", 0.6411, 0.6106, 0.8995], ["O", 0.2651, 0.5846, 0.6759], ["O", 0.7425, 0.6935, 0.5069], ["Lu", 0.3412, 0.294, 0.7427], ["O", 0.897, 0.851, 0.4712], ["O", 0.4589, 0.6584, 0.6024], ["Hf", 0.6265, 0.1548, 0.7482], ["O", 0.8078, 0.9962, 0.8603], ["O", 0.5059, 0.472, 0.8768], ["Hf", 0.4134, 0.5751, 0.8238], ["O", 0.6812, 0.096, 0.6878], ["O", 0.8791, 0.36, 0.4765], ["O", 0.0329, 0.6651, 0.6902], ["O", 0.5026, 0.2221, 0.7943], ["O", 0.1385, 0.3236, 0.7247], ["O", 0.403, 0.945, 0.7945], ["O", 0.5432, 0.3088, 0.711], ["Lu", 0.89, 0.636, 0.8333], ["O", 0.8343, 0.5132, 0.7291], ["O", 0.9527, 0.6123, 0.5917], ["O", 0.9153, 0.8734, 0.7337]]}, "definitions": "The barrier for holes is the channel's valence edge less the insulator's, and that for electrons is the insulator's conduction edge less the channel's. By our own rule, the glass's valence edge passes over one filled level for every 20 anions, which in oxides usually puts it 0.2 to 0.7 eV under the highest, and with nitrogen can put it further. Its conduction edge passes over up to as many empty levels that are spread over fewer than ten atoms.", "run_times": ["r²SCAN and HSE06 on the channel's crystal in our DFT code (8 atoms): 26 s on 16 vCPUs (Intel Xeon).", "melt, quench and vibrations of the glass with PET-MAD, 6 runs (98 atoms): 1,496 to 2,487 s each on 4 vCPUs (AMD EPYC, Intel Xeon).", "r²SCAN relaxation of the glass in our DFT code, 6 runs (98 atoms): 164 to 827 s each on 16 vCPUs (AMD EPYC, Intel Xeon).", "levels of the glass in our DFT code, once with HSE06 and twice with dielectric-dependent PBE0, 6 runs (98 atoms): 479 to 1,295 s each on 16 vCPUs (AMD EPYC, Intel Xeon).", "melt and quench of the insulator on the channel with PET-MAD, 10 runs (210 atoms): 460 to 1,315 s each on 16 vCPUs (AMD EPYC, Intel Xeon).", "r²SCAN relaxation of the stack in our DFT code, 10 runs (210 atoms): 131 to 316 s each on 16 vCPUs (AMD EPYC, Intel Xeon)."]}